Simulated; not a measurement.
{"formula": "Ca6Ag2S", "space_group": "P2_1/c", "property": "electric field gradients and quadrupole couplings", "method": {"name": "r²SCAN", "program": "dft", "known_error": "In our tests on 74 crystals, 83 quadrupole couplings of various elements lay typically 10% from the measured ones, and within 25% four times in five, though small ones can be far off."}, "notes": ["The gradients are for atoms at rest. Vzz is the tensor's principal value of largest size. A coupling is the size of eQVzz/h, for the isotope's tabulated quadrupole moment Q (Stone, IAEA, INDC(NDS)-0833, 2021). A site's number counts its element's sites in the structure's order."], "caution": "Some of these results are doubtful; see the notes after them.", "structure": {"cell": {"a": 6.975, "b": 7.918, "c": 12.295, "beta": 123.35}, "sites": [["Ca", "4e", 0.1155, 0.0375, 0.2527], ["Ca", "4e", 0.2257, 0.6849, 0.064], ["Ca", "4e", 0.3905, 0.1803, 0.0614], ["Ag", "4e", 0.3007, 0.1087, 0.7555], ["S", "2a", 0, 0, 0]], "relaxed_in": "r²SCAN", "starting_structure": "a calculated one from the Alexandria database"}, "values": {"sites": {"Ca1": {"Vzz_1e21_V_per_m2": 1.74, "asymmetry": 0.64, "isotope": "43Ca", "quadrupole_coupling_size_MHz": 1.71, "highest_NQR_line_MHz": 0.351}, "Ca2": {"Vzz_1e21_V_per_m2": 1.83, "asymmetry": 0.8, "isotope": "43Ca", "quadrupole_coupling_size_MHz": 1.81, "highest_NQR_line_MHz": 0.361}, "Ca3": {"Vzz_1e21_V_per_m2": 1.12, "asymmetry": 0.68, "isotope": "43Ca", "quadrupole_coupling_size_MHz": 1.1, "highest_NQR_line_MHz": 0.225}, "Ag": {"Vzz_1e21_V_per_m2": 3.82, "asymmetry": 0.65}, "S": {"Vzz_1e21_V_per_m2": 0.89, "asymmetry": 0.72, "Vzz_axis": "at 75° to its shortest bond (to Ca)", "isotope": "33S", "quadrupole_coupling_size_MHz": 1.49, "highest_NQR_line_MHz": 0.804}}}, "ground_state": {"method": "r²SCAN", "program": "dft", "energy_above_hull_meV_per_atom": 72, "magnetic_order": "none"}, "notes_on_the_results": {"notes": ["By Löwdin's projections, S's p orbital along the axis of Vzz holds 1.66 electrons, and the two across it 1.67 each on average. These counts move charge from anions to cations, so they compare only between sites with like neighbours, and to about 0.03 electron. In our tests an imbalance of under 0.2 electron followed the gradient poorly.", "At Ca1, Ca2, Ca3 and Ag, a coarser mesh of k-points may change the gradient by up to a quarter, or by 0.04 × 10²¹ V/m² where it is small."]}, "run_times": {"this_property": ["r²SCAN single point with electric field gradients, 2 runs (18 atoms): 29 s (160 k-points) and 39 s (336 k-points) on 16 vCPUs (Intel Xeon).", "r²SCAN single point (18 atoms, 160 k-points): 21 s on 16 vCPUs (AMD EPYC).", "Together these used 24 vCPU-minutes."]}}